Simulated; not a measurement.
{"formula": "Li4Cu3FeO8", "space_group": "R-3m", "property": "magnetic ground state among collinear orders", "method": {"name": "r²SCAN+U (U = 2.5 eV on Fe)", "program": "dft", "known_error": "On oxides and halides with a U in our tests, it told rightly whether a magnet has a net moment or is an antiferromagnet in 158 of 184, missed measured ordered moments by 0.3 μB on average, and gave an order to 10 of 11 that really have none. Its competing phases and elements may have used any of our builds. Put on one zero, their energies agreed within 0.13 meV per atom in nine of ten, but about one magnetic run in fifty ended in another state."}, "notes": ["The moments are spins alone, and a site's is that within a sphere whose radius is about 0.4 of its atom's shortest bond.", "A label such as O1 counts that element's sites, in the structure's order."], "caution": "Some of these results are doubtful; see the notes after them.", "values": {"magnetic_order": "antiferromagnetic", "kind_of_order_is_decided_in_this_method": true, "net_moment_μB_per_formula_unit": 0.0, "site_moments_μB": {"Cu": [1.01, -1.01], "Fe": [3.98, -3.98], "O1": [0.46, -0.46], "O2": [0.41, -0.41]}, "list_of_orders": [{"order": "the ground state's order (spins opposed in none of the Cu–Cu pairs at 2.90 Å, none of the Cu–Fe pairs at 2.90 Å, none of the Cu–Cu pairs at 5.02 Å and all at 5.06 Å)", "energy_meV_per_magnetic_atom": -10.7}, {"order": "parallel spins", "energy_meV_per_magnetic_atom": 0}, {"order": "spins opposed in 1/3 of the Cu–Cu pairs at 2.90 Å, 1/3 of the Cu–Fe pairs at 2.90 Å, 2/3 of the Cu–Cu pairs at 5.02 Å and 1/3 at 5.06 Å", "energy_meV_per_magnetic_atom": 22}, {"order": "Cu opposed to Fe (spins opposed in none of the Cu–Cu pairs at 2.90 Å, all of the Cu–Fe pairs at 2.90 Å, none of the Cu–Cu pairs at 5.02 Å and none at 5.06 Å)", "energy_meV_per_magnetic_atom": 43}]}, "structure": {"cell": {"a": 5.802, "c": 14.34}, "sites": [["Li", "3a", 0, 0, 0], ["Li", "9e", 0.5, 0, 0], ["Cu", "9d", 0.5, 0, 0.5], ["Fe", "3b", 0, 0, 0.5], ["O", "6c", 0, 0, 0.242], ["O", "18h", 0.1682, 0.8318, 0.5772]], "relaxed_in": "r²SCAN+U (U = 2.5 eV on Fe)", "starting_structure": "a calculated one from the Materials Project"}, "ground_state": {"method": "r²SCAN+U", "program": "dft", "energy_above_hull_meV_per_atom": 27}, "notes_on_the_results": {"notes": ["By their coarse meshes of k-points, the list's energies can be several meV off.", "Spins are parallel out to 5.02 Å, and opposed in all of the Cu–Cu pairs at 5.06 Å and in all of the Cu–Fe pairs at 5.06 Å. The spins form alternating (001) layers, 4.8 Å apart.", "This is the lowest state found from nine collinear starts. The list's distances and energies, per Cu or Fe atom, are from rougher runs with fewer k-points, on the structure relaxed from parallel spins. With the full k-points, and relaxed only where that promised a gain, this state lies 10.7 meV per Cu or Fe atom below parallel spins. Relaxing this order promised next to no gain, so its structure is the one to which the parallel start relaxed. The list leaves out further states, from +22 up.", "The crystal has moments on Cu, which has no U, and in our tests on such compounds the gap in r²SCAN+U was typically a third of HSE06's."]}}